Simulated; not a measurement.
{"formula": "SbP5", "space_group": "Cm", "property": "band gap", "method": {"name": "HSE06, without phonons or spin–orbit coupling, but for the values that name the coupling", "program": "dft", "known_error": "In our tests on 150 semiconductors to which it gave 1 to 4 eV, HSE06 missed the measured gap by 0.3 eV on average, and was up to about 1 eV too narrow in ionic ones."}, "notes": ["The change that spin–orbit coupling makes to the gap is from HSE06 made self-consistent with it.", "Coordinates of k are in the reciprocal axes of the conventional cell."], "values": {"band_gap_eV": 1.03, "gap_type": "indirect", "valence_top_at": "zone-boundary point k = (0, 0, 0.5)", "conduction_bottom_at": "zone-boundary point k = (1, 0, −0.5)", "least_direct_gap_eV": 1.27, "least_direct_gap_at": "zone-boundary point k = (1, 0, −0.5)", "band_gap_with_spin_orbit_eV": 1.03, "least_direct_gap_with_spin_orbit_eV": 1.26}, "structure": {"cell": {"a": 14.8, "b": 3.424, "c": 6.006, "beta": 113.41}, "sites": [["Sb", "2a", 0, 0, 0], ["P", "2a", 0.0287, 0, 0.5974], ["P", "2a", 0.32, 0, 0.1158], ["P", "2a", 0.3652, 0, 0.8025], ["P", "2a", 0.633, 0, 0.6382], ["P", "2a", 0.7139, 0, 0.0394]], "relaxed_in": "r²SCAN+rVV10", "starting_structure": "a calculated one from the Alexandria database"}, "ground_state": {"method": "r²SCAN+rVV10", "program": "dft", "energy_above_hull_meV_per_atom": 100, "band_gap_eV": 0.67, "band_gap_with_spin_orbit_eV": 0.66, "magnetic_order": "none"}, "run_times": {"this_property": ["HSE06 single point with band energies, 2 runs (6 atoms): 8 s (36 k-points, bands at 3 k-points) and 33 s (135 k-points, bands at 8 k-points) on 16 vCPUs (AMD EPYC).", "HSE06+SOC single point with band energies (6 atoms, 36 k-points, bands at 3 k-points): 48 s on 16 vCPUs (AMD EPYC).", "Together these used 24 vCPU-minutes."]}}